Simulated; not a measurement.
{"formula": "SrMnRuGe2", "space_group": "I-4m2", "property": "Mössbauer parameters", "of": {"nucleus": "99Ru"}, "method": {"name": "r²SCAN", "program": "dft", "known_error": "In our tests its isomer shifts missed 11 measured ones by 0.06 mm/s on average, of a range of 1.9."}, "notes": ["The parameters are for atoms at rest. Velocities are for the γ ray of 89.4 keV. The coupling is eQVzz, for the excited level's tabulated quadrupole moment Q of +231 mb (Stone, IAEA, INDC(NDS)-0833, 2021).", "The hyperfine field rests on the calculated magnetic order, leaves out its orbital and dipolar parts, which can be as large, and isn't given as a value. In our tests on two oxides, with parallel spins, it was 0.9 and 2.9 times the measured one.", "The isomer shift is against Ru metal, from the density at the nucleus by a straight line that is fitted to the measured shifts of 11 sites. Four of those are complex ions, which we calculated in salts of our own choice. We haven't compared this nucleus's calculated couplings with measured ones.", "The gradients are those of the magnetic state, whose order, uneven filling of the orbitals or slight distortion can give a site a gradient or an asymmetry that the structure's symmetry forbids.", "The remaining notes are on the crystal's structure and ground state.", "r²SCAN can give a metal moments that are too large, or that the real one lacks, and can choose the wrong order."], "values": {"sites": {"Ru": {"isomer_shift_mm_per_s": -0.43, "quadrupole_coupling_mm_per_s": 0.0, "Vzz_1e21_V_per_m2": 0.045, "asymmetry": 0, "Vzz_axis": "along c", "contact_hyperfine_field_T": null}}}, "structure": {"cell": {"a": 4.131, "c": 11.3}, "sites": [["Sr", "2a", 0, 0, 0], ["Mn", "2c", 0, 0.5, 0.25], ["Ru", "2d", 0, 0.5, 0.75], ["Ge", "4e", 0, 0, 0.3713]], "relaxed_in": "r²SCAN", "starting_structure": "a calculated one from the Alexandria database"}, "ground_state": {"method": "r²SCAN", "program": "dft", "energy_above_hull_meV_per_atom": 33, "magnetic_order": "ferromagnetic"}, "notes_on_the_results": {"notes": ["At Ru the calculation gives a contact hyperfine field of −22.3 T, counted as positive along the crystal's net spin moment.", "By Löwdin's projections, Ru's d orbitals hold 7.48 electrons, and dxy + dx²−y² − (dxz + dyz)/2 − dz² is −0.08, with z along the axis of Vzz. These counts move charge from anions to cations, so they compare only between sites with like neighbours, and to about 0.03 electron. A positive imbalance makes Vzz more positive, but uneven p orbitals, which aren't counted, often outweigh it."]}, "run_times": {"this_property": ["r²SCAN single point with electric field gradients (5 atoms, 4,000 k-points, spin-polarised): 59 s on 16 vCPUs (AMD EPYC).", "r²SCAN single point with electric field gradients (5 atoms, 1,944 k-points, spin-polarised): 94 s on 4 vCPUs (AMD EPYC).", "r²SCAN single point (5 atoms, 1,152 k-points, spin-polarised): 65 s on 4 vCPUs (AMD EPYC).", "Together these used 26 vCPU-minutes."]}}